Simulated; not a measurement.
{"formula": "Mo5Mn", "space_group": "Cmmm", "property": "relaxed structure and formation energy", "method": {"name": "r²SCAN", "program": "dft", "known_error": "On magnetic metals in our tests, it missed measured formation enthalpies by 0.08 eV per atom and volumes by 2% on average. Its competing phases and elements may have used any of our builds. Put on one zero, their energies agreed within 0.13 meV per atom in nine of ten, but about one magnetic run in fifty ended in another state."}, "notes": ["A learned potential took the relaxation's first steps, and DFT finished it. No distortion of lower symmetry was looked for, except any that an order of spins or orbitals brings, so the crystal may be unstable against one.", "The hull is built from a list of measured and predicted phases of these elements, in the same method. Most of those were relaxed by a learned potential and then loosely by DFT, which in a few left the potential's cell as it was.", "In our tests the cohesive energies of 22 transition metals missed by 0.4 eV per atom on average, and a compound carries its elements' errors in proportion.", "The states at the Fermi level are averaged over about 0.1 eV.", "A label such as Mo1 counts that element's sites, in the structure's order.", "The formation energy is relative to bcc Mo and antiferromagnetic δ-Mn (lower in r²SCAN than its usual form).", "Our list of phases has no other structure of this formula, so none was compared.", "r²SCAN can give a metal moments that are too large, or that the real one lacks, and can choose the wrong order."], "values": {"formation_energy_eV_per_atom": 0.067, "energy_above_hull_meV_per_atom": 67, "cohesive_energy_eV_per_atom": 5.16, "band_gap_eV": 0.0, "states_at_fermi_level_per_eV_per_atom": 0.6, "unenhanced_sommerfeld_coefficient_mJ_per_K2_per_mol_of_atoms": 1.42, "density_g_per_cm3": 9.7, "volume_Å3_per_atom": 15.25, "magnetic_order": "ferromagnetic", "kind_of_order_is_decided_in_this_method": true, "net_moment_μB_per_formula_unit": 2.24, "dimensions_of_bonding": 3, "is_polar": false, "nearest_neighbours_Å": {"Mo–Mo": 2.67, "Mo–Mn": 2.71}, "neighbours": {"Mo1": "10 Mo (4 at 2.67, 4 at 3.12 and 2 at 3.15 Å) and 4 Mn at 2.71 Å", "Mo2": "12 Mo (6 at 2.71 to 2.73 and 6 at 3.10 to 3.15 Å) and 2 Mn at 2.71 Å", "Mo3": "12 Mo (8 at 2.67 to 2.73 and 4 at 3.15 to 3.17 Å) and 2 Mn at 3.08 Å", "Mn": "12 Mo (8 at 2.71 and 4 at 3.08 Å) and 2 Mn at 3.15 Å"}, "lowest_mixture_of_other_formulas": [{"formula": "Mo", "share_of_atoms": 0.833}, {"formula": "Mn", "share_of_atoms": 0.167}], "energy_above_that_mixture_meV_per_atom": 67}, "structure": {"cell": {"a": 4.4, "b": 13.201, "c": 3.15}, "sites": [["Mo", "2a", 0, 0, 0], ["Mo", "4i", 0, 0.3327, 0], ["Mo", "4j", 0, 0.1635, 0.5], ["Mn", "2c", 0.5, 0, 0.5]], "relaxed_in": "r²SCAN", "before_relaxation": {"source": "a calculated one from the Alexandria database", "space_group": "Cmmm", "cell": {"a": 4.412, "b": 13.203, "c": 3.155}, "sites": [["Mo", "2a", 0, 0, 0], ["Mo", "4i", 0, 0.3349, 0], ["Mo", "4j", 0, 0.1641, 0.5], ["Mn", "2c", 0.5, 0, 0.5]]}}, "run_times": {"relaxation_and_ground_state": ["The learned potential PET-OMat, first guess at the structure, which DFT may not use (6 atoms): 10 s on 4 vCPUs (AMD EPYC).", "r²SCAN single point, 2 runs (6 atoms, spin-polarised): 10 s (96 k-points) and 40 s (486 k-points, light settings) on 4 vCPUs.", "r²SCAN single point, 2 runs (12 atoms, 486 k-points, spin-polarised): 2.1 to 4.5 min each on 16 vCPUs (Intel Xeon).", "r²SCAN relaxation, 6 runs (spin-polarised): from 18 s (6 atoms, 384 k-points, 6 steps) to 2.0 min (24 atoms, 324 k-points, 4 steps) on 16 vCPUs, summing to 4.1 min.", "r²SCAN single point, 8 runs (6 atoms, spin-polarised): from 8 s (486 k-points, light settings) to 29 s (972 k-points) on 4 vCPUs, summing to 2.3 min.", "r²SCAN single point, 10 runs (spin-polarised): from 11 s (12 atoms, 288 k-points, light settings) to 61 s (24 atoms, 324 k-points) on 16 vCPUs, summing to 4.3 min.", "r²SCAN relaxation, 2 runs (12 atoms, spin-polarised): 7.7 min (192 k-points, 6 steps) and 17 min (486 k-points, 5 steps) on 16 vCPUs (Intel Xeon).", "r²SCAN single point with band energies (6 atoms, 972 k-points, bands at 382 k-points, spin-polarised): 23 s on 16 vCPUs (Intel Xeon).", "Together these used 11 vCPU-hours."]}}